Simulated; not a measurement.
{"formula": "Sc6Sn2O", "space_group": "P-3m1", "property": "Mössbauer parameters", "of": {"nucleus": "119Sn"}, "method": {"name": "r²SCAN", "program": "dft", "known_error": "In our tests its isomer shifts missed 27 measured ones by 0.12 mm/s on average, and its splittings were typically a quarter off, and too large for tin(II)."}, "notes": ["The parameters are for atoms at rest. Velocities are for the γ ray of 23.87 keV. The splitting has the sign of eQVzz, for the excited level's tabulated quadrupole moment Q of −132 mb (Stone, IAEA, INDC(NDS)-0833, 2021).", "The hyperfine field rests on the calculated magnetic order, leaves out its orbital and dipolar parts, and isn't given as a value. At Sb in Pd₂MnSb it was 15% too large (Phys. Rev. C 13, OSTI 7362589).", "The isomer shift is against CaSnO₃ or SnO₂, from the density at the nucleus by a straight line that is fitted to the measured shifts of 27 sites. How well it ranks similar crystals hasn't been tested.", "Spin–orbit coupling is left out, which can move the gradients at and beside Sn. In our tests it moved some heavy elements' by next to nothing, and Bi's in Bi₂Se₃ by over half.", "The gradients are those of the magnetic state, whose order, uneven filling of the orbitals or slight distortion can give a site a gradient or an asymmetry that the structure's symmetry forbids.", "The remaining notes are on the crystal's structure and ground state.", "r²SCAN can give a metal moments that are too large, or that the real one lacks, and can choose the wrong order."], "caution": "The crystal's structure or ground state is in some doubt; see the notes after the results.", "structure": {"cell": {"a": 6.312, "c": 5.197}, "sites": [["Sc", "6i", 0.1662, 0.8338, 0.2519], ["Sn", "2d", "1/3", "2/3", 0.7468], ["O", "1a", 0, 0, 0]], "relaxed_in": "r²SCAN", "starting_structure": "a calculated one from the Alexandria database"}, "values": {"sites": {"Sn": {"isomer_shift_mm_per_s": 1.55, "quadrupole_splitting_mm_per_s": -0.12, "Vzz_1e21_V_per_m2": 1.43, "asymmetry": 0, "Vzz_axis": "along c", "contact_hyperfine_field_T": null}}}, "ground_state": {"method": "r²SCAN", "program": "dft", "energy_above_hull_meV_per_atom": 6, "magnetic_order": "ferromagnetic", "kind_of_order_is_decided_in_this_method": false}, "notes_on_the_results": {"notes": ["At Sn the calculation gives a contact hyperfine field of −32.0 T, counted as positive along the crystal's net spin moment.", "By Löwdin's projections, Sn's valence shell holds 1.39 s and 3.55 p electrons, of which the p orbital along the axis of Vzz holds 1.19 electrons, and the two across it 1.18 each on average. These counts move charge from anions to cations, so they compare only between sites with like neighbours, and to about 0.03 electron. In our tests an imbalance of under 0.2 electron followed the gradient poorly. In a few test crystals an s electron was worth about +3.6 mm/s of shift, and a p electron −0.4.", "The remaining notes are on the crystal's structure and ground state.", "The magnetic order is undecided, since the lowest states are too close to rank with confidence."]}, "run_times": {"this_property": ["r²SCAN single point with electric field gradients, 2 runs (9 atoms, spin-polarised): 29 s (1,200 k-points) and 2.0 min (2,704 k-points) on 16 vCPUs (AMD EPYC).", "r²SCAN single point (9 atoms, 576 k-points, spin-polarised): 35 s on 16 vCPUs (AMD EPYC).", "Together these used 49 vCPU-minutes."]}}